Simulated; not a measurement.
{"formula": "Tl2InPu3O12", "space_group": "C2", "property": "magnetic ground state among collinear orders", "method": {"name": "r²SCAN", "program": "dft", "known_error": "On compounds of Ce, Yb and the actinides in our tests, it told rightly whether a magnet has a net moment or is an antiferromagnet in 29 of 41, and gave moments to 30 of 43 that have no magnetic order."}, "notes": ["The moments are spins alone, and a site's is that within a sphere whose radius is about 0.4 of its atom's shortest bond.", "A label such as Pu1 counts that element's sites, in the structure's order.", "The values with spin–orbit coupling rest on a further run, with no atom moved and the spins started along c. All the others leave it out. A small change in an actinide's spin doesn't show that the coupling matters little.", "A partly filled 5f shell has several states in r²SCAN, and a calculation can end in one that is up to 0.1 eV per atom above the lowest, with another gap and another ranking of the magnetic orders. An order of the 5f electrons can distort a crystal far more here than it really does: in our tests it strained a cubic one by 3.5%.", "The moments on plutonium are the spins alone, without the orbital moment, which opposes the spin and is usually as large or larger. The real moments on plutonium, and their order, may be quite different, or they may vanish.", "r²SCAN puts the filled 5f levels of plutonium too high and the empty ones too low, so the real gap may be much wider than r²SCAN's, as it was by 1.5 to 2 eV in our tests of three dioxides.", "With spin–orbit coupling a gap in r²SCAN is usually too narrow, so it needn't be nearer the real one than the gap without."], "caution": "Some of these results are doubtful; see the notes after them.", "values": {"magnetic_order": "ferrimagnetic", "kind_of_order_is_decided_in_this_method": false, "net_moment_μB_per_formula_unit": 3.0, "magnetisation_T": 0.11, "site_moments_μB": {"Pu1": -1.1, "Pu2": 1.89, "O3": 0.03, "O2": 0.03, "O6": -0.13, "O5": -0.11, "O4": -0.11, "O1": 0.05}, "with_spin_orbit": {"sizes_of_spin_moments_μB": {"Pu": {"from": 1.0, "to": 1.72}}, "net_spin_moment_μB_per_formula_unit": 2.79}, "without_it_on_the_same_k_points": {"sizes_of_spin_moments_μB": {"Pu": {"from": 1.1, "to": 1.89}}, "net_spin_moment_μB_per_formula_unit": 3.0}, "list_of_orders": [{"order": "the ground state's order (spins opposed in all of the Pu1–Pu2 pairs at 3.98 Å and none of the Pu2–Pu2 pairs at 6.45 Å)", "energy_meV_per_magnetic_atom": -2.6}, {"order": "spins opposed in all of the Pu1–Pu2 pairs at 3.98 Å and all of the Pu2–Pu2 pairs at 6.45 Å", "energy_meV_per_magnetic_atom": -2.1}, {"order": "spins opposed in none of the Pu1–Pu2 pairs at 3.98 Å and all of the Pu2–Pu2 pairs at 6.45 Å", "energy_meV_per_magnetic_atom": -2.0}, {"order": "parallel spins", "energy_meV_per_magnetic_atom": 0}]}, "structure": {"cell": {"a": 12.925, "b": 7.915, "c": 7.679, "beta": 122.32}, "sites": [["Tl", "4c", 0.1825, 0, 0.4395], ["In", "2a", 0, 0.3601, 0], ["Pu", "2b", 0, 0.356, 0.5], ["Pu", "4c", 0.2491, 0.6085, 0.9989], ["O", "4c", 0.0675, 0.3487, 0.3177], ["O", "4c", 0.1193, 0.1744, 0.6717], ["O", "4c", 0.1215, 0.5314, 0.673], ["O", "4c", 0.1328, 0.1615, 0.0658], ["O", "4c", 0.1338, 0.5542, 0.0678], ["O", "4c", 0.1908, 0.859, 0.9353]], "relaxed_in": "r²SCAN", "starting_structure": "a calculated one from the Alexandria database"}, "ground_state": {"method": "r²SCAN", "program": "dft", "energy_above_hull_meV_per_atom": 139}, "notes_on_the_results": {"notes": ["By their coarse meshes of k-points, the list's energies can be several meV off.", "The crystal's relaxation began in space group R-3m with 18 atoms in the primitive cell, and didn't keep that symmetry.", "The magnetic order is undecided, since the lowest states are too close to rank with confidence. One of them has opposed spins and no net moment, and the values are for another. Spins are parallel out to 3.96 Å, and opposed in all of the Pu1–Pu2 pairs at 3.98 Å. The pairs that O bridges at over 140° are Pu–O–Pu at 3.96 Å (144°), all parallel; and Pu–O–Pu at 3.98 Å (140 to 142°), all opposed.", "This is the lowest state found from 24 collinear starts. The list's distances and energies, per Pu, are from rougher runs with fewer k-points, on one structure close to the final one. With the two compared states relaxed and with the full k-points, this state lies 2.5 meV per Pu below parallel spins. With the full k-points, and relaxed, the order of another kind that might have come closest (at −2.0 in the rougher runs) lies 0.5 meV per Pu above this state. The list leaves out further states.", "Parallel spins end 159 meV per Pu lower from a later start than from their first one, which may come from another structure, other moments or another filling of the orbitals. Much of that gain may come from another filling of the f orbitals, and not from the atoms' moves."]}}